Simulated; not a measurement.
{"formula": "CaSnO3", "space_group": "Pnma", "property": "point defect", "of": {"defect": "interstitial H"}, "method": {"name": "r²SCAN supercell at one k-point, searched from several starting structures in PBEsol, corrected for its size, and set against HSE06's band edges", "program": "VASP 6.6.1, with our DFT code for the band edges and the permittivity, and pydefect 0.10.1 for the correction", "known_error": "Hydrogen's levels were 0.07 eV from measured ones on average in eight semiconductors, though in wide gaps it came out deep where a shallow state is also seen; formation energies were 0.5 eV off for Schottky and Frenkel pairs, nearly all in halides, and a like calculation of neutral oxygen vacancies was 0.8 eV off."}, "notes": ["Charges from +1 to −1 were calculated, in a supercell of 80 atoms whose images lie 11.0 Å apart. There, at one mean-value k-point, away from Γ, VASP relaxed twelve defect structures with PBEsol, and then, with r²SCAN, the best at each charge that the defect held. A relaxation stops, often at its first step in the second functional, once it is predicted to gain under 4 meV more in the first or 8 meV in the second, and that gain is counted. One that runs out of steps may have up to 50 meV left. The size correction (after Kumagai and Oba) uses a static permittivity of 14 to 21 by axis.", "Only its likeliest places were calculated, so a lower one may have been missed. Only the nearest neighbours are listed, so longer bonds may be left out. HSE06 often makes so wide a gap too narrow, by a few tenths of an eV or, in the widest, by over 2 eV, so levels may lie further from one edge or both than is given, and one just inside the true gap may be missed. The edges' error also passes into the formation energies of charged states, and of those with a shallow or localised carrier.", "The remaining notes are on the crystal's structure and ground state.", "The gap in r²SCAN is typically 20 to 30% too narrow, by our tests."], "caution": "Some of these results are doubtful; see the notes after them.", "values": {"host_band_gap_eV": 4.19, "stable_charges": [1, 0], "transition_levels": [{"charges": "+1/0", "above_valence_band_eV": 4.16, "below_conduction_band_eV": 0.02, "kind": "shallow donor"}], "formation_energy_with_fermi_level_at_valence_band_top_eV": {"+1": -1.98, "0": 2.19}, "formation_energy_with_fermi_level_in_mid_gap_eV": 0.11, "growth_for_these_energies": {"favours_the_defect": "most", "chemical_potentials_from_elements_at_0_K_eV": {"H": -0.71}, "in_equilibrium_with": ["H₂ gas at 1000 K and 1 bar"]}}, "structure": {"cell": {"a": 5.684, "b": 7.894, "c": 5.513}, "sites": [["Ca", "4c", 0.0533, 0.25, 0.4859], ["Sn", "4a", 0, 0, 0], ["O", "4c", 0.4614, 0.25, 0.6036], ["O", "8d", 0.2013, 0.5543, 0.6979]], "relaxed_in": "r²SCAN", "starting_structure": "a measured one from the Crystallography Open Database"}, "ground_state": {"method": "r²SCAN", "program": "our DFT code", "energy_above_hull_meV_per_atom": 0, "magnetic_order": "none"}, "notes_on_the_results": {"notes": ["Aligned by the mean electrostatic potential, HSE06's valence-band top lies 0.80 eV below r²SCAN's, and its conduction-band bottom 0.11 eV above r²SCAN's, whose gap is 3.27 eV with the supercell's settings. These values leave out spin–orbit coupling, which hardly changes the ground state's gap. Unless it is said below, a deep level stays put while those edges move, so its depth changes by that edge's shift.", "The level (+1/0) is shallow: no deeper state of its electron was found by a search that began in PBEsol, and a hydrogen-like model with a calculated band mass of 0.41 free-electron masses binds it by roughly 0.022 eV.", "At a charge of +1, it has 1 O at 1.05 Å.", "With the Fermi level at the valence-band top, the formation energy is 7.54 eV at a charge of −1. By these runs that charge is never stable, and in a larger cell the defect may not keep it.", "H₂ is taken as no richer than at 1000 K and 1 bar, and all else is at 0 K. Steam and hydrogen's other gaseous compounds are counted only as solids at 0 K, so in a crystal that hydrogen reduces easily the true formation energy is higher. With the Fermi level less than 1.98 eV above the valence-band top its energy is below zero, so it would form until it had pushed the Fermi level back."]}, "run_times": {"this_property": ["Our DFT code, r²SCAN single point (20 atoms, 36 k-points): 11 s on 4 vCPUs (AMD EPYC).", "Our DFT code, HSE06 single point with band energies (20 atoms, 24 k-points, bands at 3 k-points): 56 s on 16 vCPUs (AMD EPYC).", "Our DFT code, r²SCAN single point with band energies (20 atoms, 90 k-points, bands at 4 k-points): 15 s on 4 vCPUs (AMD EPYC).", "Our DFT code, r²SCAN DFPT Γ-point phonons, permittivity and Born charges with their ground state (20 atoms, 36 k-points, further k-points of its own for the field's response): 36 s on 16 vCPUs (AMD EPYC).", "pydefect, finite-size charge corrections, 15 runs: 1 to 2 s each on 4 vCPUs (AMD EPYC), summing to 29 s.", "Its runs, timed or not, include those on the perfect crystal, and any on an element, but not those behind its hull of competing phases."]}}